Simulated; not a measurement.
{"formula": "CuP4S3Br", "space_group": "P-1", "property": "spin–orbit splittings at the band edges", "method": {"name": "r²SCAN with spin–orbit coupling", "program": "dft", "known_error": "In our tests on 11 semiconductors with no atom heavier than tellurium, r²SCAN's split-off energies were typically 5% under the measured ones (in Carrier and Wei, arXiv:cond-mat/0403409), while its gaps are usually too narrow, and its spin splittings have had only one test against measurement (Sakano et al., arXiv:1205.3005)."}, "notes": ["The bands, and so the gap, were made self-consistent with spin–orbit coupling, with no atom moved.", "The crystal has an inversion, which with time reversal keeps every level twofold, so no band's spins are split.", "Coordinates of k are in the reciprocal axes of the conventional cell.", "The remaining notes are on the crystal's structure and ground state.", "r²SCAN+rVV10 puts Cu's and Ag's filled d levels too high, so such a compound's gap is typically 0.6 to 1.1 eV too narrow, and can close."], "structure": {"cell": {"a": 6.328, "b": 9.208, "c": 15.535, "alpha": 98.8, "beta": 97.76, "gamma": 106.6}, "sites": [["Cu", "2i", -0.004, 0.1087, 0.292], ["Cu", "2i", 0.3546, 0.6582, 0.582], ["P", "2i", 0.0127, 0.8862, 0.3234], ["P", "2i", 0.1174, 0.1859, 0.1744], ["P", "2i", 0.1386, 0.3598, 0.0057], ["P", "2i", 0.1351, 0.5621, 0.3062], ["P", "2i", 0.154, 0.4468, 0.6215], ["P", "2i", 0.1931, 0.6851, 0.4503], ["P", "2i", 0.3476, 0.1114, 0.0925], ["P", "2i", 0.4661, 0.3443, 0.1865], ["S", "2i", 0.0834, 0.7305, 0.9113], ["S", "2i", 0.1344, 0.7419, 0.2381], ["S", "2i", 0.2219, 0.915, 0.4463], ["S", "2i", 0.2508, 0.1666, 0.9702], ["S", "2i", 0.2845, 0.2759, 0.6596], ["S", "2i", 0.4149, 0.4986, 0.1059], ["Br", "2i", 0.249, 0.3042, 0.4186], ["Br", "2i", 0.3772, 0.8882, 0.6917]], "relaxed_in": "r²SCAN+rVV10", "starting_structure": "a calculated one from the Materials Project"}, "values": {"r²SCAN_gap_without_the_coupling_eV": 2.03, "r²SCAN_gap_with_the_coupling_eV": 2.02, "valence_top_at": "Γ", "conduction_bottom_at": "near k = (0.37, −0.5, 0.08)", "valence_spin_splitting_meV": 0, "valence_spin_splitting_coefficient_α_eV_Å": 0, "conduction_spin_splitting_meV": 0, "conduction_spin_splitting_coefficient_α_eV_Å": 0}, "ground_state": {"method": "r²SCAN+rVV10", "program": "dft", "energy_above_hull_meV_per_atom": 0, "magnetic_order": "none"}, "notes_on_the_results": {"notes": ["Without the coupling, neither edge is a threefold level that lies clear of the other bands, so no split-off energy is given."]}, "run_times": {"this_property": ["r²SCAN single point, 2 runs (36 atoms): 9 s (12 k-points) and 31 s (64 k-points) on 16 vCPUs (AMD EPYC).", "r²SCAN single point with band energies, 2 runs (36 atoms, 12 k-points): 32 s (bands at 61 k-points) and 35 s (bands at 60 k-points) on 16 vCPUs (AMD EPYC).", "r²SCAN+SOC single point with band energies (36 atoms, 12 k-points, with a search for the band edges over many further k-points): 37 s on 16 vCPUs (AMD EPYC).", "Together these used 38 vCPU-minutes."]}}